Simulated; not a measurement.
{"formula": "ZrTa5C5", "space_group": "C2/m", "property": "relaxed structure and formation energy", "method": {"name": "r²SCAN", "program": "dft", "known_error": "On alloys and other crystals with few anions or none in our tests, it missed measured formation enthalpies by 0.05 eV per atom and volumes by 1.5% on average. Its competing phases and elements may have used one too. Put on one zero, their energies agreed within 0.13 meV per atom in nine of ten, but about one magnetic run in fifty ended in another state."}, "notes": ["A learned potential took the relaxation's first steps, and DFT finished it. No distortion of lower symmetry was looked for, except any that an order of spins or orbitals brings, so the crystal may be unstable against one.", "The values with spin–orbit coupling rest on a further run, with no atom moved. All the others leave it out.", "The hull is built from a list of measured and predicted phases of these elements, in the same method. Most of those were relaxed by a learned potential and then loosely by DFT, which in a few left the potential's cell as it was.", "In our tests the cohesive energies of 22 transition metals missed by 0.4 eV per atom on average, and a compound carries its elements' errors in proportion.", "The states at the Fermi level are averaged over about 0.1 eV.", "A label such as Ta1 counts that element's sites, in the structure's order.", "The formation energy is relative to ω-Zr (lower in r²SCAN than its usual form), bcc Ta and graphite.", "Our list of phases has no other structure of this formula, so none was compared."], "structure": {"cell": {"a": 9.978, "b": 4.518, "c": 6.299, "beta": 108.54}, "sites": [["Zr", "2a", 0, 0, 0], ["Ta", "2c", 0, 0, 0.5], ["Ta", "4i", 0.3289, 0, 0.6679], ["Ta", "4i", 0.3299, 0, 0.1628], ["C", "2b", 0, 0.5, 0], ["C", "4i", 0.169, 0, 0.3401], ["C", "4i", 0.172, 0, 0.8316]], "relaxed_in": "r²SCAN", "before_relaxation": {"source": "a calculated one from the Alexandria database", "space_group": "C2/m", "cell": {"a": 10.021, "b": 4.538, "c": 6.326, "beta": 108.44}, "sites": [["Zr", "2a", 0, 0, 0], ["Ta", "2c", 0, 0, 0.5], ["Ta", "4i", 0.3284, 0, 0.668], ["Ta", "4i", 0.3299, 0, 0.1617], ["C", "2b", 0, 0.5, 0], ["C", "4i", 0.1691, 0, 0.3406], ["C", "4i", 0.172, 0, 0.831]]}}, "values": {"formation_energy_eV_per_atom": -0.741, "energy_above_hull_meV_per_atom": 41, "cohesive_energy_eV_per_atom": 8.34, "band_gap_eV": 0.0, "states_at_fermi_level_per_eV_per_atom": 0.29, "unenhanced_sommerfeld_coefficient_mJ_per_K2_per_mol_of_atoms": 0.67, "density_g_per_cm3": 13.03, "volume_Å3_per_atom": 12.24, "magnetic_order": "none", "formation_energy_with_spin_orbit_eV_per_atom": -0.741, "band_gap_with_spin_orbit_eV": 0.0, "states_at_fermi_level_with_spin_orbit_per_eV_per_atom": 0.27, "dimensions_of_bonding": 3, "is_polar": false, "nearest_neighbours_Å": {"Ta–C": 2.13, "Zr–C": 2.26}, "neighbours": {"Zr": "6 C (2 at 2.26, 2 at 2.27 and 2 at 2.29 Å) and 12 Ta (2 at 3.12, 2 at 3.15 and 8 at 3.18 Å) [ZrC₆ octahedron]", "Ta1": "4 C (2 at 2.22 and 2 at 2.24 Å), 10 Ta (2 at 3.11, 4 at 3.19 and 4 at 3.21 Å) and 2 Zr at 3.15 Å", "Ta2": "5 C at 2.13 to 2.26 Å, 10 Ta at 3.11 to 3.23 Å and 2 Zr at 3.18 Å", "Ta3": "5 C at 2.18 to 2.26 Å, 9 Ta at 3.11 to 3.23 Å and 3 Zr (1 at 3.12 and 2 at 3.18 Å)", "C1": "4 Ta (2 at 2.24 and 2 at 2.25 Å) and 2 Zr at 2.26 Å", "C2 and C3": "5 Ta at 2.13 to 2.26 Å and 1 Zr at 2.27 to 2.29 Å"}, "lowest_mixture_of_other_formulas": [{"formula": "Ta4C3", "space_group": "R-3m", "share_of_atoms": 0.636, "formation_energy_eV_per_atom": -0.715, "structure_is_from": "our own calculations"}, {"formula": "ZrTaC2", "space_group": "R-3m", "share_of_atoms": 0.364, "formation_energy_eV_per_atom": -0.897, "structure_is_from": "the Materials Project"}], "energy_above_that_mixture_meV_per_atom": 41}, "notes_on_the_results": {"notes": ["No lower state came from starting with parallel spins."]}, "run_times": {"relaxation_and_ground_state": ["The learned potential PET-MAD, first guess at the structure, which DFT may not use (11 atoms): 14 s on 4 vCPUs (AMD EPYC).", "r²SCAN single point, 2 runs (11 atoms): 10 s (72 k-points, spin-polarised) and 10 s (240 k-points, light settings) on 4 vCPUs (AMD EPYC).", "r²SCAN single point, 3 runs (11 atoms): from 7 s (672 k-points) to 8 s (240 k-points, spin-polarised, light settings) on 16 vCPUs (AMD EPYC), summing to 22 s.", "r²SCAN relaxation (11 atoms, 288 k-points, 5 steps): 11 s on 16 vCPUs (AMD EPYC).", "r²SCAN single point with band energies (11 atoms, 336 k-points, bands at 463 k-points): 14 s on 16 vCPUs (AMD EPYC).", "r²SCAN single point with density of states (11 atoms, 135 k-points, 1,080-point k-mesh for the density of states): 8 s on 16 vCPUs (AMD EPYC).", "r²SCAN+SOC single point with density of states (11 atoms, 135 k-points, 1,080-point k-mesh for the density of states): 26 s on 16 vCPUs (AMD EPYC).", "Together these used 24 vCPU-minutes."]}}